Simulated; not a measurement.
{"formula": "MnRh5Ir2", "space_group": "I4/mmm", "property": "magnetocrystalline anisotropy and orbital moments", "method": {"name": "r²SCAN with spin–orbit coupling, in the projected form, by second variation, summed by tetrahedra", "program": "dft", "known_error": "On 20 ferromagnetic metals in our tests, given their measured structures and orders, it had the measured easy direction for 16 and the anisotropy constant within a factor of two for 10, but another order can reverse its sign. r²SCAN has no unique form for spins that can tilt. On 60 random magnets with small cells, in the DFT code but with smearing, older PAW data and coarser k-meshes, the spin–orbit part in its multicollinear form, which we trust less, differed from the projected form's by a median of 21%, and had the other sign for 6. In the projected form, second variation came within 10% of self-consistent runs for 56 of the 58 of those that had both."}, "notes": ["The anisotropy field is 2K/M, the magnetic hardness is √(K/μ₀M²), and the bound on the energy product is for a coercivity as large as that field.", "With so heavy an element, second variation can be a third off a self-consistent result.", "The anisotropy is for 0 K, and includes the dipolar energy. We haven't tested the orbital moments against measurements.", "An element's sites are numbered as they come in the structure.", "The remaining notes are on the crystal's structure and ground state.", "r²SCAN can give a metal moments that are too large, or that the real one lacks, and can choose the wrong order."], "structure": {"cell": {"a": 3.804, "c": 15.339}, "sites": [["Mn", "2a", 0, 0, 0], ["Rh", "2b", 0, 0, 0.5], ["Rh", "8g", 0, 0.5, 0.1266], ["Ir", "4e", 0, 0, 0.2508]], "relaxed_in": "r²SCAN", "starting_structure": "a calculated one from the Alexandria database"}, "values": {"anisotropy_constant_MJ_per_m3": 0.9, "anisotropy_energy_meV_per_magnetic_atom": 0.63, "easy_axis": "c", "direction_is_clear_of_the_k_point_error": true, "anisotropy_field_T": 7.0, "magnetic_hardness_parameter": 3.28, "bound_on_the_energy_product_kJ_per_m3": 21, "spin_magnetisation_T": 0.33, "orbital_moments_μB": {"spins along c": {"Mn": 0.023, "Rh1": 0.035, "Rh2": 0.005, "Ir": 0.028}, "spins along a": {"Mn": 0.022, "Rh1": 0.024, "Rh2": 0.013, "Ir": 0.022}}}, "ground_state": {"method": "r²SCAN", "program": "dft", "energy_above_hull_meV_per_atom": 14, "magnetic_order": "ferromagnetic"}, "notes_on_the_results": {"notes": ["Spin–orbit coupling is added to the collinear state by second variation. In r²SCAN the spin moments within atomic spheres are Mn 3.75, Rh1 −0.06, Rh2 −0.05, Ir −0.19 μB.", "The easy axis is c. Spins at right angles to it, along a, cost 0.63 meV per magnetic atom more, so K = 0.90 MJ/m³, to within about 0.13 from the k-points and how they are summed.", "In meV per magnetic atom, the energy along a less that along c is made of +0.70 from spin–orbit coupling in second variation with smearing, −0.02 from removing the smearing and −0.06 from the dipolar fields between the atoms (without a sample's shape). Half the change in each element's spin–orbit energy is Mn −0.07, Rh −0.36, Ir +1.04. That splits what two elements cause together equally between them, and would add up to the first part if second order were exact.", "Orbital moments are means over a site's atoms, projected on orthogonalised (Löwdin) atomic orbitals, in second variation, and positive where parallel to the atom's spin.", "The dipolar part is summed over the spin density of the run without spin–orbit coupling. It leaves out each atom's field on itself, taking an atom to be all the points that lie nearest to it.", "In its projected form, r²SCAN sees the spin density only along the direction that is being tested, so a tilt of the spins away from that direction has no exchange field.", "The finest k-mesh has 13,824 points. The directions' energies are summed on it by tetrahedra, which have no smearing but converge more slowly with the k-mesh. The density, the spin and orbital moments and the elements' shares have a Gaussian smearing of 0.1 eV. The PAW data and the cutoff, of 627 eV, are the defaults of the DFT code."]}, "run_times": {"this_property": ["r²SCAN single point (8 atoms, 512 k-points, spin-polarised): 53 s on 4 vCPUs (Intel Xeon).", "NumPy and SciPy, dipolar sum over the spin density: 6 s on 4 vCPUs (Intel Xeon).", "r²SCAN single point with force-theorem magnetic anisotropy, continued from the converged state, 3 runs (8 atoms, 512 k-points, spin-polarised): from 99 s to 12 min (13,824-point k-mesh for the non-self-consistent bands) on 4 vCPUs (Intel Xeon), summing to 18 min.", "Together these used 76 vCPU-minutes."]}}